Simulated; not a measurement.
{"formula": "La5PTe5", "space_group": "C2/m", "property": "band gap", "method": {"name": "HSE06, without phonons or spin–orbit coupling, but for the values that name the coupling", "program": "dft", "known_error": "In our tests HSE06 closed several narrow gaps, of up to 0.3 eV, and an optical one of 0.75 eV. A zero can also be false where the real crystal has a lower symmetry."}, "notes": ["The calculation keeps the crystal's symmetry, so it could miss a gap that needs orbitals or charges to order, or atoms to pair."], "structure": {"cell": {"a": 14.299, "b": 6.378, "c": 8.958, "beta": 108.67}, "sites": [["La", "2a", 0, 0, 0], ["La", "4i", 0.3437, 0, 0.682], ["La", "4i", 0.3446, 0, 0.1598], ["P", "2b", 0, 0.5, 0], ["Te", "2d", 0, 0.5, 0.5], ["Te", "4i", 0.1638, 0, 0.8253], ["Te", "4i", 0.1714, 0, 0.3356]], "relaxed_in": "r²SCAN+rVV10", "starting_structure": "a calculated one from the Alexandria database"}, "values": {"band_gap_eV": 0.0, "band_gap_with_spin_orbit_eV": 0.0}, "ground_state": {"method": "r²SCAN+rVV10", "program": "dft", "energy_above_hull_meV_per_atom": 49, "band_gap_eV": 0.0, "band_gap_with_spin_orbit_eV": 0.0, "magnetic_order": "none"}, "notes_on_the_results": {"notes": ["When HSE06 is made self-consistent with spin–orbit coupling, there is still no gap."]}, "run_times": {"this_property": ["HSE06 single point with band energies (11 atoms, 36 k-points, bands at 8 k-points): 34 s on 16 vCPUs (AMD EPYC).", "r²SCAN+SOC single point with band energies (11 atoms, 72 k-points, with a search for the band edges over many further k-points): 41 s on 16 vCPUs (AMD EPYC).", "HSE06+SOC single point with band energies (11 atoms, 36 k-points, bands at 2 k-points): 2.8 min on 32 vCPUs (AMD EPYC).", "r²SCAN single point (11 atoms, 30 k-points): 13 s on 4 vCPUs (AMD EPYC).", "r²SCAN single point (11 atoms, 240 k-points): 14 s on 16 vCPUs (AMD EPYC).", "r²SCAN single point with band energies (11 atoms, 135 k-points, bands at 164 k-points): 22 s on 16 vCPUs (AMD EPYC).", "Together these used 2.0 vCPU-hours."]}}